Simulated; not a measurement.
{"formula": "Sc4AgAu2Ga", "space_group": "R-3m", "property": "Bader charges", "method": {"name": "r²SCAN, with Bader's analysis of the density", "program": "our DFT code", "known_error": "In our tests on over 100 crystals, our DFT code's and VASP's mean charges of an element differed by 0.01 e in the median, and by about 0.3 e at most, in perchlorates, where our DFT code's match a calculation with all the electrons."}, "notes": ["A Bader charge is not an oxidation state: in a salt it's usually smaller, and in an alloy it also counts how the atoms share the space.", "Our own script averages the atoms' charges, and gives any maximum of the density on a bond between two like atoms of a non-metal or metalloid to those atoms.", "Electrons between the atoms, as in an electride, count as an atom's unless the density has a maximum there.", "The values leave out spin–orbit coupling."], "values": {"mean_charges_e": {"Sc": 1.59, "Ag": -1.16, "Au": -1.96, "Ga": -1.27}, "mean_basin_volumes_Å3": {"Sc": 11.5, "Ag": 24.6, "Au": 29.8, "Ga": 24.8}}, "structure": {"cell": {"a": 4.783, "c": 23.471}, "sites": [["Sc", "6c", 0, 0, 0.1264], ["Sc", "6c", 0, 0, 0.3762], ["Ag", "3a", 0, 0, 0], ["Au", "6c", 0, 0, 0.2517], ["Ga", "3b", 0, 0, 0.5]], "relaxed_in": "r²SCAN", "starting_structure": "a calculated one from the Alexandria database"}, "ground_state": {"method": "r²SCAN", "program": "our DFT code", "energy_above_hull_meV_per_atom": 20, "magnetic_order": "none"}, "run_times": {"this_property": ["Our DFT code, r²SCAN single point with Bader charges (8 atoms, 784 k-points): 22 s on 4 vCPUs (AMD EPYC)."]}}